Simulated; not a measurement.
{"formula": "Li3Zr4F19", "space_group": "P-1", "property": "orbital make-up of the electronic states", "method": {"name": "r²SCAN, with Löwdin's projections of the states", "program": "our DFT code", "known_error": "In our tests on 61 crystals, our DFT code and VASP agreed within 0.05 eV on a centre and 1 point on a share nine times in ten, but another choice of orbitals often changes a share by 10 to 60% of itself, and typically moves a centre by 0.1 eV, or by 0.3 for an early metal's d and 0.7 for a metal's p."}, "notes": ["Our DFT code projects the states on free atoms' orbitals, made orthogonal by Löwdin's method, and our own script averages over energy, so counts and shares are approximate.", "A shell's centre is the mean energy of the middle 80% of its filled states, over all its element's atoms, and its marks are the means around their 10% and 90% points. Its count includes its share of the bonds, so a formally empty shell has one too.", "What a shell has below the lowest energy that is counted, as in the 2s bands of N, O and F, is left out, so its count can be short.", "Energies are from the valence-band top, and states are counted down to −12 eV. A shell may have gaps between its marks, so its centre is a mean and needn't be a level. Weight in a distant band can pull a mark far out, and the centre too.", "The shares of the highest filled and the lowest empty state are means over any states that are degenerate with them. Those within 0.3 eV can differ, since a flatter band nearby can outweigh that state.", "The rest of the states lies in shells that aren't named, such as most elements' outer s, or in no orbital, as between the atoms. Most metals' empty p shells aren't projected on, so their neighbours' counts and shares take in part of that weight.", "The remaining notes are on the crystal's structure and ground state.", "The gap of a halide in r²SCAN is typically 25 to 35% too narrow, by our tests."], "structure": {"cell": {"a": 5.415, "b": 10.793, "c": 12.726, "alpha": 107.3, "beta": 92.37, "gamma": 103.09}, "sites": [["Li", "2i", 0.0235, 0.3408, 0.4422], ["Li", "2i", 0.0983, 1.0018, 0.2997], ["Li", "2i", 0.2156, 0.2406, 0.9881], ["Zr", "2i", 0.1668, 0.6246, 0.1294], ["Zr", "2i", 0.3617, 0.8834, 0.8665], ["Zr", "2i", 0.3987, 0.5522, 0.7091], ["Zr", "2i", 0.4365, 0.1622, 0.5539], ["F", "2i", 0.0016, 0.7753, 0.1524], ["F", "2i", 0.0867, 0.796, 0.9399], ["F", "2i", 0.1005, 0.4852, 0.7956], ["F", "2i", 0.1354, 0.4322, 0.0037], ["F", "2i", 0.1305, 0.95, 0.7882], ["F", "2i", 0.1748, 0.5069, 0.5692], ["F", "2i", 0.1577, 0.0837, 0.6274], ["F", "2i", 0.2063, 0.1816, 0.4353], ["F", "2i", 0.2333, 0.7173, 0.718], ["F", "2i", 0.2523, 0.7498, 0.4986], ["F", "2i", 0.2892, 0.3952, 0.3531], ["F", "2i", 0.3335, 0.7484, 0.2858], ["F", "2i", 0.3557, 0.0401, 0.2059], ["F", "2i", 0.3645, 0.0693, 0.9878], ["F", "2i", 0.374, 0.9818, 0.4168], ["F", "2i", 0.3572, 0.3479, 0.6285], ["F", "2i", 0.3964, 0.5174, 0.1868], ["F", "2i", 0.4548, 0.6949, 0.0599], ["F", "2i", 0.4599, 0.2817, 0.145]], "relaxed_in": "r²SCAN", "starting_structure": "a measured one from the Crystallography Open Database"}, "values": {"filled_shells": {"Zr 4d": {"electrons_per_atom": 1.5, "centre_eV": -2.81, "lower_mark_eV": -4.0, "upper_mark_eV": -1.3}, "F 2p": {"electrons_per_atom": 5.6, "centre_eV": -1.64, "lower_mark_eV": -3.4, "upper_mark_eV": -0.5}}, "shares_within_0.3_eV_of_the_valence_band_top_percent": {"F 2p": 99, "the rest": 1}, "shares_within_0.3_eV_of_the_conduction_band_bottom_percent": {"Zr 4d": 86, "F 2p": 11, "the rest": 2}, "shares_of_the_highest_filled_state_percent": {"F 2p": 99}, "shares_of_the_lowest_empty_state_percent": {"Zr 4d": 88, "F 2p": 10, "the rest": 2}}, "ground_state": {"method": "r²SCAN", "program": "our DFT code", "energy_above_hull_meV_per_atom": 21, "magnetic_order": "none"}, "run_times": {"this_property": ["Our DFT code, r²SCAN single point with density of states (52 atoms, 45 k-points, 330-point k-mesh for the density of states): 4.5 min on 16 vCPUs (AMD EPYC)."]}}